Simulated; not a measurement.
{"formula": "NiV3O8", "space_group": "C2", "property": "dielectric response", "method": {"name": "r²SCAN+U (U = 2.4 eV on Ni and 1 eV on V) finite displacements for the vibrations and the Born charges, by forces and Berry phases, and HSE06 perturbation theory for the electronic permittivity, at 0 K, in its magnetic order", "program": "dft", "known_error": "In our tests of this method on magnetic insulators in which HSE06 gave a value, most of them with a U, the electronic permittivity was typically 5% from the measured one (12 crystals, whose mean errors reached 10%), and the static one typically 7% (15, many measured at room temperature, whose mean errors reached 21%)."}, "notes": ["Perturbation theory here doesn't take r²SCAN with spin, so the electronic permittivity is HSE06's, on the same structure.", "The indices and the reflectance, at normal incidence, hold well below the gap and above the vibrations, and the polarisability is by Clausius and Mossotti's relation. A single permittivity is a mean over directions, and the single index and the reflectance follow from the mean electronic permittivity. The principal indices are listed lowest first, and the birefringence is their spread.", "Tensors have x along a and y in the plane of a and b, and a Born tensor is that of the atom at its site's listed position, with a row for each direction of the field. An element's sites are numbered in the structure's order.", "The listed frequencies are harmonic, at Γ and transverse, with each degenerate set given once. Stability away from Γ wasn't calculated.", "The static permittivity is for a cell that keeps its shape, so it leaves out any part from a piezoelectric strain.", "The remaining notes are on the crystal's structure and ground state.", "In our tests on oxides, the gap in r²SCAN with a U missed measured ones by 0.5 eV on average, and was about as often too wide as too narrow.", "r²SCAN+U can choose the wrong magnetic order, or give one to a crystal that really has none."], "caution": "Some of these results are doubtful; see the notes after them.", "structure": {"cell": {"a": 8.132, "b": 7.558, "c": 7.542, "beta": 92.91}, "sites": [["Ni", "2a", 0, 0, 0], ["V", "2b", 0, 0.6321, 0.5], ["V", "4c", 0.1935, 0.327, 0.2481], ["O", "4c", 0.0666, 0.4998, 0.3257], ["O", "4c", 0.0772, 0.1556, 0.1871], ["O", "4c", 0.1679, 0.7672, 0.5732], ["O", "4c", 0.1999, 0.9001, 0.9188]], "relaxed_in": "r²SCAN+U (U = 2.4 eV on Ni and 1 eV on V)", "starting_structure": "a calculated one from the Alexandria database"}, "values": {"static_permittivity": 6.81, "electronic_permittivity": 3.41, "ionic_permittivity": 3.4, "refractive_index": 1.85, "principal_refractive_indices": [1.827, 1.829, 1.882], "birefringence": 0.054, "reflectance_below_the_gap": 0.088, "electronic_polarisability_Å3_per_formula_unit": 24.6, "static_permittivity_tensor": [[6.57, 0, -0.3], [0, 6.78, 0], [-0.3, 0, 7.08]], "electronic_permittivity_tensor": [[3.52, 0, -0.07], [0, 3.35, 0], [-0.07, 0, 3.36]], "born_charges_e": [{"site": "Ni", "mean": 2.57, "tensor": [[2.84, 0, 0.13], [0, 2.24, 0], [-1.26, 0, 2.62]]}, {"site": "V1", "mean": 4.86, "tensor": [[4.42, 0, -0.8], [0, 5.18, 0], [1.25, 0, 4.97]]}, {"site": "V2", "mean": 4.47, "tensor": [[4.88, -0.57, 0.24], [-1.03, 4.37, -1.04], [-0.32, 0.94, 4.15]]}, {"site": "O1", "mean": -2.52, "tensor": [[-2.24, 2.37, 1.47], [1.96, -3.17, -1.6], [1.12, -1.77, -2.15]]}, {"site": "O2", "mean": -1.65, "tensor": [[-1.63, -1.27, -0.65], [-0.93, -2.12, -0.64], [-0.78, -1.31, -1.21]]}, {"site": "O3", "mean": -2.18, "tensor": [[-2.62, -1.25, -1.95], [-1.97, -1.69, -1.76], [-1.82, -0.95, -2.22]]}, {"site": "O4", "mean": -1.83, "tensor": [[-2.02, 0.54, 1.22], [0.82, -1.1, -1.02], [1.81, -0.94, -2.37]]}], "infrared_active_frequencies_cm-1": [39, 50, 70, 82, 129, 152, 155, 188, 212, 215, 249, 259, 259, 286, 298, 303, 327, 328, 362, 400, 413, 434, 485, 547, 551, 688, 731, 764, 886, 901, 908, 955, 985], "permittivity_that_each_adds": [0.01, 0.25, 0.05, 0.0, 0.0, 0.02, 0.24, 0.04, 0.01, 0.1, 0.06, 0.04, 0.0, 0.14, 0.15, 0.03, 0.06, 0.0, 0.1, 0.0, 0.03, 0.01, 0.04, 0.02, 0.07, 0.6, 0.5, 0.55, 0.0, 0.11, 0.13, 0.02, 0.01], "other_optical_frequencies_cm-1": [], "highest_polar_longitudinal_frequency_cm-1": 1014}, "ground_state": {"method": "r²SCAN+U", "program": "dft", "energy_above_hull_meV_per_atom": 117, "magnetic_order": "antiferromagnetic"}, "notes_on_the_results": {"notes": ["Of the 3.40 that the ions add to the mean permittivity, 0.60 comes from the vibration at 688 cm⁻¹ (kinetic energy 82% O and 18% V), 0.55 from that at 764 cm⁻¹ (78% O and 22% V) and 0.50 from that at 731 cm⁻¹ (80% O and 20% V). The lowest vibration that adds 0.1 or more is at 50 cm⁻¹ (70% O, 19% V and 11% Ni), and adds 0.25. The polar vibrations' mean frequency, weighted by what each adds and taken over inverse squares, is 158 cm⁻¹.", "The lowest optical vibration's kinetic energy is 82% O and 16% V, and the highest one's 83% O and 16% V.", "Where the gap without exact exchange is narrow or closed, as it is here, HSE06's electronic permittivity can be far off.", "For comparison, the crystal was relaxed again and calculated wholly in PBEsol, with a U of 6.2 eV on Ni and 2.4 eV on V. Its volume there is 15.3% larger. Its gap on the k-mesh is then 0.85 eV. That gives a mean electronic permittivity of 4.43 and a static one of 7.49, with the lowest vibration at 22 cm⁻¹. That relaxation, and any run in PBEsol with phonons or Berry phases, count in this record's times, but not in its values.", "The remaining notes are on the crystal's structure and ground state.", "Another structure of this formula, one from the Materials Project in space group Cm, lies 57 meV per atom below the crystal.", "In rougher runs, whose k-points may differ, another magnetic order lies only 2.9 meV per magnetic atom above the one that is given, and has a gap in r²SCAN+U that is about 0.4 eV narrower."]}, "run_times": {"this_property": ["r²SCAN+U finite-difference Γ-point phonons with their ground state (24 atoms, 48 k-points, spin-polarised): 20 min on 16 vCPUs (AMD EPYC).", "r²SCAN+U single point with Berry-phase polarisation, 37 runs (24 atoms, 5×5×5 k-mesh, spin-polarised): 24 s to 3.9 min each on 16 vCPUs, summing to 63 min.", "HSE06 single point (24 atoms, 3×3×3 k-mesh, spin-polarised): 24 min on 16 vCPUs (AMD EPYC).", "HSE06 DFPT permittivity and Born charges with their ground state (24 atoms, 3×3×3 k-mesh, further k-points of its own for the field's response, spin-polarised): 8.7 min on 32 vCPUs (AMD EPYC).", "PBEsol+U single point, 4 runs (24 atoms, spin-polarised): from 13 s (12 k-points, light settings) to 22 s (3×3×3 k-mesh) on 4 vCPUs (AMD EPYC), summing to 71 s.", "PBEsol+U single point, 2 runs (24 atoms, spin-polarised): 28 s (96 k-points) and 29 s (90 k-points) on 16 vCPUs (AMD EPYC).", "PBEsol+U search for the lowest filling of the orbitals, 2 runs (24 atoms, spin-polarised, light settings): 18 s (6 k-points) and 99 s (8 k-points) on 4 vCPUs (AMD EPYC).", "PBEsol+U relaxation, 2 runs (24 atoms, spin-polarised): 22 s (36 k-points, 2 steps) and 36 s (48 k-points, 9 steps) on 16 vCPUs (AMD EPYC).", "PBEsol+U single point with band energies, 3 runs (24 atoms, 90 k-points, spin-polarised): from 41 s (bands at 11 k-points) to 66 s (bands at 97 k-points) on 16 vCPUs (AMD EPYC), summing to 2.6 min.", "PBEsol+U DFPT Γ-point phonons, permittivity and Born charges with their ground state (24 atoms, 48 k-points, 6×6×6 k-mesh for the field's response in a reduced basis, spin-polarised): 3.7 h on 16 vCPUs (AMD EPYC).", "Together these used 94 vCPU-hours."]}}